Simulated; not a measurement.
{"series": "Ions by the loss of Cl from MCl3(acac), in the gas", "what_changes": "the central atom, M", "about": "These values are gathered from the members' own records, and the series may have further members that aren't given here. A pair of members is compared in the methods that have both. The methods disagree on it if two put it in opposite orders, each by more than any stated margin, and it's otherwise too close to tell if one is within that margin. Signs are counted likewise. A percentage is null where the mean size is within the margin. Agreement between methods doesn't show that they're right.", "quantities": [{"quantity": "the threshold at 0 K of dissociative attachment, with the electron on what is lost, in eV", "methods_and_checks": ["A threshold is the least energy that an electron has to bring for the parts at rest, with no barrier or resonance calculated, and a negative one means that the step gives out energy. Single points in PySCF, in a triple-zeta basis with diffuse functions (quadruple zeta for CCSD(T)), on ωB97X-D3(BJ) structures, with a shared spin–orbit shift and, unless the value is vertical, zero-point energy. A member may never have been made. Each ion has the lowest form that any start reached. Other isomers weren't searched for, and may lie lower. Thresholds of attachment aren't checked against measurements."], "members": [{"member": "e⁻ + TiCl3(acac) → TiCl2(acac) + Cl⁻", "ωB97M-V": -0.72, "PBE0-D3(BJ)": -0.54, "r²SCAN-D4": -0.29, "B2GP-PLYP-D3(BJ)": -0.25}, {"member": "e⁻ + ZrCl3(acac) → ZrCl2(acac) + Cl⁻", "ωB97M-V": 0.73, "PBE0-D3(BJ)": 0.58, "r²SCAN-D4": 0.54, "B2GP-PLYP-D3(BJ)": 0.79}, {"member": "e⁻ + HfCl3(acac) → HfCl2(acac) + Cl⁻", "ωB97M-V": 0.83, "PBE0-D3(BJ)": 0.69, "r²SCAN-D4": 0.64, "B2GP-PLYP-D3(BJ)": 0.9}, {"member": "e⁻ + SiCl3(acac) → SiCl2(acac) + Cl⁻", "ωB97M-V": -0.65, "PBE0-D3(BJ)": -0.68, "r²SCAN-D4": -0.74, "B2GP-PLYP-D3(BJ)": -0.63}, {"member": "e⁻ + GeCl3(acac) → GeCl2(acac) + Cl⁻", "ωB97M-V": -0.15, "PBE0-D3(BJ)": -0.15, "r²SCAN-D4": -0.22, "B2GP-PLYP-D3(BJ)": -0.07}, {"member": "e⁻ + SnCl3(acac) → SnCl2(acac) + Cl⁻", "ωB97M-V": -0.08, "PBE0-D3(BJ)": -0.1, "r²SCAN-D4": -0.14, "B2GP-PLYP-D3(BJ)": -0.06}], "agreement": {"margin": 0.05, "all methods": {"on_each_member's_sign": {"agree": 6, "disagree": 0}, "on_each_pair's_order": {"agree": 13, "disagree": 1, "too_close_to_tell": 1}}, "PBE0-D3(BJ) against ωB97M-V": {"on_each_member's_sign": {"agree": 6, "disagree": 0}, "on_each_pair's_order": {"agree": 13, "disagree": 1, "too_close_to_tell": 1}, "mean_difference": -0.0267, "mean_absolute_difference_as_percent_of_the_mean_size": 16.5, "mean_absolute_difference_in_changes_between_members_as_percent_of_their_mean_size": 17.4}, "r²SCAN-D4 against ωB97M-V": {"on_each_member's_sign": {"agree": 6, "disagree": 0}, "on_each_pair's_order": {"agree": 14, "disagree": 1}, "mean_difference": -0.0283, "mean_absolute_difference_as_percent_of_the_mean_size": 32.6, "mean_absolute_difference_in_changes_between_members_as_percent_of_their_mean_size": 29.3}, "B2GP-PLYP-D3(BJ) against ωB97M-V": {"on_each_member's_sign": {"agree": 6, "disagree": 0}, "on_each_pair's_order": {"agree": 13, "disagree": 1, "too_close_to_tell": 1}, "mean_difference": 0.12, "mean_absolute_difference_as_percent_of_the_mean_size": 22.8, "mean_absolute_difference_in_changes_between_members_as_percent_of_their_mean_size": 20.4}}}, {"quantity": "the threshold at 0 K of dissociative ionisation, in eV", "methods_and_checks": ["A threshold is the least energy that an electron has to bring for the parts at rest, with no barrier or resonance calculated, and a negative one means that the step gives out energy. Single points in PySCF, in a triple-zeta basis with diffuse functions (quadruple zeta for CCSD(T)), on ωB97X-D3(BJ) structures, with a shared spin–orbit shift and, unless the value is vertical, zero-point energy. A member may never have been made. Each ion has the lowest form that any start reached. Other isomers weren't searched for, and may lie lower. The check that follows covers only the members that are marked as within it. On 16 measured thresholds of dissociative ionisation (of halomethanes, three hydrides and three carbonyls), ωB97M-V is off by a mean of 0.25 eV (2.1%), which passes the limit of 3% that was set beforehand, as do its trends."], "members": [{"member": "e⁻ + TiCl3(acac) → TiCl2(acac)⁺ + Cl + 2 e⁻", "ωB97M-V": 9.92, "PBE0-D3(BJ)": 9.88, "r²SCAN-D4": 9.95, "B2GP-PLYP-D3(BJ)": 9.93}, {"member": "e⁻ + HfCl3(acac) → HfCl2(acac)⁺ + Cl + 2 e⁻", "ωB97M-V": 10.43, "PBE0-D3(BJ)": 10.35, "r²SCAN-D4": 10.42, "B2GP-PLYP-D3(BJ)": 10.43}, {"member": "e⁻ + SiCl3(acac) → SiCl2(acac)⁺ + Cl + 2 e⁻", "ωB97M-V": 8.94, "PBE0-D3(BJ)": 8.91, "r²SCAN-D4": 8.93, "B2GP-PLYP-D3(BJ)": 8.85}, {"member": "e⁻ + GeCl3(acac) → GeCl2(acac)⁺ + Cl + 2 e⁻", "ωB97M-V": 9.38, "PBE0-D3(BJ)": 9.33, "r²SCAN-D4": 9.4, "B2GP-PLYP-D3(BJ)": 9.31}, {"member": "e⁻ + SnCl3(acac) → SnCl2(acac)⁺ + Cl + 2 e⁻", "ωB97M-V": 10.12, "PBE0-D3(BJ)": 10.05, "r²SCAN-D4": 10.15, "B2GP-PLYP-D3(BJ)": 10.05}], "agreement": {"margin": 0.05, "all methods": {"on_each_member's_sign": {"agree": 5, "disagree": 0}, "on_each_pair's_order": {"agree": 10, "disagree": 0}}, "PBE0-D3(BJ) against ωB97M-V": {"on_each_member's_sign": {"agree": 5, "disagree": 0}, "on_each_pair's_order": {"agree": 10, "disagree": 0}, "mean_difference": -0.054, "mean_absolute_difference_as_percent_of_the_mean_size": 0.6, "mean_absolute_difference_in_changes_between_members_as_percent_of_their_mean_size": 3.5}, "r²SCAN-D4 against ωB97M-V": {"on_each_member's_sign": {"agree": 5, "disagree": 0}, "on_each_pair's_order": {"agree": 10, "disagree": 0}, "mean_difference": 0.012, "mean_absolute_difference_as_percent_of_the_mean_size": 0.2, "mean_absolute_difference_in_changes_between_members_as_percent_of_their_mean_size": 3.2}, "B2GP-PLYP-D3(BJ) against ωB97M-V": {"on_each_member's_sign": {"agree": 5, "disagree": 0}, "on_each_pair's_order": {"agree": 10, "disagree": 0}, "mean_difference": -0.044, "mean_absolute_difference_as_percent_of_the_mean_size": 0.5, "mean_absolute_difference_in_changes_between_members_as_percent_of_their_mean_size": 7.3}}}, {"quantity": "the threshold at 0 K of dissociative attachment, with the electron on what remains, in eV", "methods_and_checks": ["A threshold is the least energy that an electron has to bring for the parts at rest, with no barrier or resonance calculated, and a negative one means that the step gives out energy. Single points in PySCF, in a triple-zeta basis with diffuse functions (quadruple zeta for CCSD(T)), on ωB97X-D3(BJ) structures, with a shared spin–orbit shift and, unless the value is vertical, zero-point energy. A member may never have been made. Each ion has the lowest form that any start reached. Other isomers weren't searched for, and may lie lower. Thresholds of attachment aren't checked against measurements."], "members": [{"member": "e⁻ + TiCl3(acac) → TiCl2(acac)⁻ + Cl", "note": "The triplet of TiCl2(acac)⁻ lies too close to its singlet to be sure of its spin. In ωB97M-V, TiCl2(acac)⁻ is a mixture of spins (⟨S²⟩ is 0.81, against 0.00 for a pure singlet), and no energy is corrected for that.", "ωB97M-V": 1.43, "PBE0-D3(BJ)": 1.52, "r²SCAN-D4": 1.83, "B2GP-PLYP-D3(BJ)": 1.88}, {"member": "e⁻ + HfCl3(acac) → HfCl2(acac)⁻ + Cl", "note": "The triplet of HfCl2(acac)⁻ lies too close to its singlet to be sure of its spin.", "ωB97M-V": 3.64, "PBE0-D3(BJ)": 3.4, "r²SCAN-D4": 3.41, "B2GP-PLYP-D3(BJ)": 3.43}, {"member": "e⁻ + SiCl3(acac) → SiCl2(acac)⁻ (rearranged) + Cl", "note": "SiCl2(acac)⁻ has 1 new Si–C contact at a bonding distance (1.85 Å). So this value isn't comparable with an intact ion's.", "ωB97M-V": 1.77, "PBE0-D3(BJ)": 1.81, "r²SCAN-D4": 1.85, "B2GP-PLYP-D3(BJ)": 1.75}, {"member": "e⁻ + GeCl3(acac) → GeCl2(acac)⁻ (rearranged) + Cl", "note": "GeCl2(acac)⁻ has 1 stretched or broken Ge–O bond (5.50 Å). So this value isn't comparable with an intact ion's.", "ωB97M-V": 0.07, "PBE0-D3(BJ)": 0.15, "r²SCAN-D4": 0.18, "B2GP-PLYP-D3(BJ)": 0.14}, {"member": "e⁻ + SnCl3(acac) → SnCl2(acac)⁻ + Cl", "ωB97M-V": 0.09, "PBE0-D3(BJ)": 0.13, "r²SCAN-D4": 0.19, "B2GP-PLYP-D3(BJ)": -0.01}], "agreement": {"margin": 0.05, "all methods": {"on_each_member's_sign": {"agree": 4, "disagree": 0, "too_close_to_tell": 1}, "on_each_pair's_order": {"agree": 8, "disagree": 1, "too_close_to_tell": 1}}, "PBE0-D3(BJ) against ωB97M-V": {"on_each_member's_sign": {"agree": 5, "disagree": 0}, "on_each_pair's_order": {"agree": 9, "disagree": 0, "too_close_to_tell": 1}, "mean_difference": 0.002, "mean_absolute_difference_as_percent_of_the_mean_size": 7.0, "mean_absolute_difference_in_changes_between_members_as_percent_of_their_mean_size": 7.9}, "r²SCAN-D4 against ωB97M-V": {"on_each_member's_sign": {"agree": 5, "disagree": 0}, "on_each_pair's_order": {"agree": 8, "disagree": 0, "too_close_to_tell": 2}, "mean_difference": 0.092, "mean_absolute_difference_as_percent_of_the_mean_size": 13.1, "mean_absolute_difference_in_changes_between_members_as_percent_of_their_mean_size": 14.6}, "B2GP-PLYP-D3(BJ) against ωB97M-V": {"on_each_member's_sign": {"agree": 4, "disagree": 0, "too_close_to_tell": 1}, "on_each_pair's_order": {"agree": 8, "disagree": 1, "too_close_to_tell": 1}, "mean_difference": 0.038, "mean_absolute_difference_as_percent_of_the_mean_size": 12.1, "mean_absolute_difference_in_changes_between_members_as_percent_of_their_mean_size": 16.9}}}]}